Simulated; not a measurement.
{"subject": "A step of wet etching: the In–As bond of In(OH)₂(H₂O)–AsH₂, attacked in water by HF₂⁻, with 3 further water molecules", "context": "The cluster is a free molecule that stands for one site of InAs, with no lattice to hold it. A metal starts with at most four neighbours here, fewer than it has in many solids, and so may react far more easily than its film. Its levels include its uptake of water, which is taken to be fast, so they aren't like for like with a nonmetal's. It can take up only the case's own few waters, which it shares with any second metal, so it may still have too few. The etchant is met in buffered and dilute HF. Clusters and etchants are crossed systematically, so this needn't be a workable etch, and one step's rate isn't a film's etch rate.", "cluster_smiles": "[OH][In:1]([OH])(<-[OH2])[AsH2:2]", "etchant_smiles": "[F-:3].F", "numbered_atoms": "1 is the centre, 2 leaves it, and 3 or an atom like it attacks. Protons on N, O, S and halogens are free to move, so the names are of the starting forms.", "total_charge": -1, "method": {"search": "A learned potential (OrbMol-v2), with a correction for the solvent that we fitted to DFT, searched at random for the complexes, intermediates and saddles, with protons passing directly or by way of the other molecules. It kept only paths on which the named etchant breaks the named bond, though a water may bind the centre too, and which leave the cluster's other bonds whole. So an attack by another of the molecules, on another bond or on a capping group may be faster. Most of that search ran on a quicker network that we taught to copy the potential, which then refined the lowest. A second search tried more of the waters on each metal, and other ways of sharing them and their protons, at the minima and saddles of the likelier paths, and a third did so again at those that then seemed to decide the barrier. DFT converged those that seemed clearly lower, and ωB97M-V chose among them. B3LYP-D4 binds each of a metal's ligands about 10 kJ/mol more weakly than ωB97M-V. That, and its liking for H₃O⁺, were then allowed for in choosing those forms, the paths and the side wells. All structures are closed shells, so no path by way of radicals, or of the solid's own electrons and holes, was searched.", "structures_and_vibrations": "B3LYP-D4 in PySCF, in a C-PCM continuum of water with SMD's radii (but at least 2 Å for metals), then converged the lowest candidates, followed each saddle downhill to both its ends by relaxations in short steps, and gave the vibrations, by differences of its forces. Its basis is def2-SVP on H to F, and def2-TZVP on heavier atoms without the main groups' f functions, with diffuse functions on N, chalcogens and halogens. Every structure, vibration and energy here is from DFT or beyond. ", "energies": "Final energies are single points by PySCF, in the def2-TZVPD basis with density fitting, in SMD's continuum of water at 25 °C, with SMD18's radii for Br and I and at least 2 Å for each metal. Elements past Kr have def2's scalar-relativistic core potentials, and there is no other relativity, no spin–orbit coupling and no counterpoise correction. The second continuum is C-PCM, with 1.2 times the van der Waals radii (1.32 Å for H, and at least 2.4 Å for metals) and no surface tensions. The values in a vacuum are on the same structures. There most ions with two or more negative charges don't bind their last electrons, which only the basis holds in. CCSD(T) is a composite estimate of its basis limit in a vacuum, with ωB97M-V's solvation energy added: Hartree–Fock in quadruple zeta, MP2's correlation extrapolated from triple and quadruple zeta (both by PySCF), and Psi4's DLPNO-CCSD(T) less its local MP2 in triple zeta, with its normal cut-offs, but for a tight one on pairs and looser ones on triples. The bases are jun-cc-pV(n+d)Z for H, B to F and Al to Cl, cc-pwCVnZ for the d block, and aug-cc-pwCVnZ less its highest diffuse shell for the heavier p block, with core potentials from Cu on. The d block's outer cores and the heavier p block's d shells are correlated, and other cores are frozen. On 14 small reactions of ours, the local approximation was 0.014 eV (0.6% of their mean size) from canonical CCSD(T) on average, and at most 0.04 eV (3%), and bound every complex a little too weakly.", "charges_and_bond_orders": "Charges, Wiberg's bond orders (both in intrinsic atomic orbitals) and frontier levels are ωB97M-V's in SMD. Atoms are numbered by their lines in that point's own structure, and angles are in degrees.", "free_energies": "A free energy adds to each method's energy the zero-point and thermal terms of a rigid rotor and harmonic oscillator, with Grimme's free-rotor entropy for soft modes, at 1 mol/L. Each state is the lowest arrangement that was found for it, with no symmetry number or entropy of conformers, so values are for one bond. Changes of conformer and of hydrogen bonds, the moves of protons away from an intermediate's centre or within the reactants' and products' complexes, and a metal's uptake of water are all taken to be fast.", "barriers_and_rates": "The barrier is the largest rise in free energy along the path, from the separate reactants, their complex, or any intermediate that is reached before that rise's top. B3LYP-D4, with estimated thermal terms, judges which minima off the path are so reached. But where such a minimum seemed deep enough to raise the barrier, and its way in lay within about 30 kJ/mol of that top, ωB97M-V at 25 °C settles it for all methods. Every method's barrier is along the path that is lowest by ωB97M-V, which needn't be its own lowest. Rates are Eyring's, with no tunnelling or recrossing. The continuum is that of pure water at 25 °C at every temperature, which is a rough stand-in for a hot or concentrated bath, and its own entropy is counted in the energy. Bringing molecules together costs a gas's entropy here, so a barrier from the separate reactants probably grows too fast with temperature, by roughly 15 kJ/mol in 100 K, and these rates give no reliable activation energy."}, "known_errors": "These calculations missed their check against measurements, in every method. On 31 measured rates of molecules in water, ωB97M-V's barriers are 13 kJ/mol (17%) off on average, which is over a hundredfold in rate. It orders 49 of 53 clearly different pairs of molecules' rates rightly, but its differences are about as far off as the measured ones are large. Against 19 etch rates of Si, Ge and their compounds, each taken as one site's barrier, it's 27 kJ/mol (30%) off, and orders only 16 of 21 clear pairs rightly, so it doesn't predict selectivities. Its 22 activation energies are 30 kJ/mol (51%) too low on average. No molecule tested an oxidation, fluoride's attack on Si, or any bond of Si or Ge but Si–O, and nothing tested HfO₂, ZrO₂, a low-k film or any III–V compound but AlN. For metals, ωB97M-V's barriers are 15 kJ/mol (29%) too low on average for eight exchanges on dissolved Al and Ga. Against nine etch rates of metals' oxides they are 44 (54%) too low, and order only 8 of 14 clear pairs rightly. In our own tests, three new searches in place of the one, with an earlier and less thorough way of following them up, moved 102 barriers by 4 kJ/mol (6%) on average, 13 of them by over 10, and by at most 26. Converging and vibrating the structures again in a triple-zeta basis on every atom moved 21 smaller cases' barriers by 1.2 kJ/mol (1.4%) on average, and by at most 4. The forces leave out the grid's response. Adding it, on a finer grid, moved 34 structures' free energies by 0.3 kJ/mol on average (0.4% of a typical barrier), and by at most 3.", "separate_reactants": {"about": "The zero of every level is the cluster alone at 1 mol/L, and the etchant together with its waters at 1 mol/L, each in the continuum. Its metal has taken up no more water there, so the other levels include any that it then binds. The etchant's waters are arranged as in a further search, for forms with fewer hydrogen bonds, whose softer vibrations lower the free energy. ", "cluster": {"centre": "In2", "centre's_charge": 1.33, "centre's_neighbours": [{"atoms": "In2–As5", "group": "AsH₂, which leaves", "length_ang": 2.59, "bond_order": 0.94, "charge": -0.16}, {"atoms": "In2–O1", "group": "OH", "length_ang": 2.078, "bond_order": 0.55, "charge": -1.02, "hydrogen_bonds_accepted": 0, "angle_from_the_leaving_atom": 128}, {"atoms": "In2–O3", "group": "OH₂", "length_ang": 2.346, "bond_order": 0.23, "charge": -0.73, "hydrogen_bonds_accepted": 0, "angle_from_the_leaving_atom": 106}, {"atoms": "In2–O4", "group": "OH", "length_ang": 2.08, "bond_order": 0.55, "charge": -1.02, "hydrogen_bonds_accepted": 0, "angle_from_the_leaving_atom": 128}], "highest_filled_eV": -8.872, "lowest_empty_eV": 0.272}, "etchant_with_its_waters": {"molecules": "HF₂⁻ + 3 H₂O", "highest_filled_eV": -11.33, "imaginary_modes_counted_as_real_per_cm": ["52i"]}}, "mechanism": "binding first: the metal takes a new group, beside its waters or in place of one, and the bond breaks afterwards", "lowest_path_found": [{"point": "the reactants' complex", "molecules": "AsInH₇O₃⁺ + 2 F⁻ + 3 H₂O", "free_energy_at_25_C_kJ_per_mol": {"ωB97M-V": -3.8, "PBE0-D3(BJ)": -12.6, "r²SCAN-D4": -20.0, "LC-ωPBE-D3(BJ)": -1.2, "ωB97M-V in C-PCM": -6.0}, "energy_without_thermal_terms_by_ωB97M-V_kJ_per_mol": -100.2, "centre": "In2", "centre's_charge": 1.32, "centre's_neighbours": [{"atoms": "In2–As5", "group": "AsH₂, which leaves", "length_ang": 2.58, "bond_order": 0.99, "charge": -0.1}, {"atoms": "In2–O1", "group": "OH", "length_ang": 2.076, "bond_order": 0.55, "charge": -0.96, "hydrogen_bonds_accepted": 1, "angle_from_the_leaving_atom": 136}, {"atoms": "In2–O3", "group": "OH₂", "length_ang": 2.228, "bond_order": 0.32, "charge": -0.78, "hydrogen_bonds_accepted": 0, "angle_from_the_leaving_atom": 117}, {"atoms": "In2–O4", "group": "OH₂", "length_ang": 2.2, "bond_order": 0.34, "charge": -0.78, "hydrogen_bonds_accepted": 0, "angle_from_the_leaving_atom": 113}], "imaginary_modes_counted_as_real_per_cm": ["19i"]}, {"point": "saddle 1", "what": "Between the two ends of its descents, In2–F6 forms.", "unstable_mode_per_cm": "99i", "that_mode_mostly_changes": ["In2–F6"], "free_energy_at_25_C_kJ_per_mol": {"ωB97M-V": 13.4, "PBE0-D3(BJ)": 12.1, "r²SCAN-D4": -3.2, "LC-ωPBE-D3(BJ)": 20.5, "ωB97M-V in C-PCM": 5.1}, "energy_without_thermal_terms_by_ωB97M-V_kJ_per_mol": -86.7, "centre": "In2", "centre's_charge": 1.3, "centre's_neighbours": [{"atoms": "In2–As5", "group": "AsH₂, which leaves", "length_ang": 2.58, "bond_order": 0.99, "charge": -0.12}, {"atoms": "In2–O1", "group": "OH", "length_ang": 2.103, "bond_order": 0.51, "charge": -0.97, "hydrogen_bonds_accepted": 1, "angle_from_the_leaving_atom": 129}, {"atoms": "In2–O3", "group": "OH₂", "length_ang": 2.251, "bond_order": 0.29, "charge": -0.76, "hydrogen_bonds_accepted": 0, "angle_from_the_leaving_atom": 118}, {"atoms": "In2–O4", "group": "OH₂", "length_ang": 2.218, "bond_order": 0.34, "charge": -0.77, "hydrogen_bonds_accepted": 0, "angle_from_the_leaving_atom": 119}, {"atoms": "In2–F6", "group": "F", "length_ang": 2.687, "bond_order": 0.13, "charge": -0.7, "hydrogen_bonds_accepted": 3, "angle_from_the_leaving_atom": 88}]}, {"point": "intermediate 1", "what": "an intermediate with the bond whole, and a new group other than water on the metal", "molecules": "AsInH₇O₃F + F⁻ + 3 H₂O", "free_energy_at_25_C_kJ_per_mol": {"ωB97M-V": -19.0, "PBE0-D3(BJ)": -19.8, "r²SCAN-D4": -33.5, "LC-ωPBE-D3(BJ)": -12.9, "ωB97M-V in C-PCM": -41.5}, "energy_without_thermal_terms_by_ωB97M-V_kJ_per_mol": -112.9, "centre": "In2", "centre's_charge": 1.31, "centre's_neighbours": [{"atoms": "In2–As5", "group": "AsH₂, which leaves", "length_ang": 2.591, "bond_order": 0.95, "charge": -0.17}, {"atoms": "In2–O1", "group": "OH", "length_ang": 2.092, "bond_order": 0.51, "charge": -0.95, "hydrogen_bonds_accepted": 1, "angle_from_the_leaving_atom": 139}, {"atoms": "In2–O4", "group": "OH₂", "length_ang": 2.466, "bond_order": 0.2, "charge": -0.77, "hydrogen_bonds_accepted": 0, "angle_from_the_leaving_atom": 93}, {"atoms": "In2–F7", "group": "F", "length_ang": 2.158, "bond_order": 0.34, "charge": -0.71, "hydrogen_bonds_accepted": 1, "angle_from_the_leaving_atom": 105}, {"atoms": "In2–O8", "group": "OH₂", "length_ang": 2.25, "bond_order": 0.31, "charge": -0.77, "hydrogen_bonds_accepted": 0, "angle_from_the_leaving_atom": 116}], "imaginary_modes_counted_as_real_per_cm": ["23i"]}, {"point": "saddle 2", "what": "Between the two ends of its descents, H17 moves from F7 to As5.", "unstable_mode_per_cm": "544i", "that_mode_mostly_changes": ["F7–H17", "As5–H17"], "free_energy_at_25_C_kJ_per_mol": {"ωB97M-V": 70.6, "PBE0-D3(BJ)": 67.5, "r²SCAN-D4": 51.8, "LC-ωPBE-D3(BJ)": 59.2, "ωB97M-V in C-PCM": 69.6}, "energy_without_thermal_terms_by_ωB97M-V_kJ_per_mol": -12.3, "centre": "In2", "centre's_charge": 1.41, "centre's_neighbours": [{"atoms": "In2–As5", "group": "AsH₃, which leaves", "length_ang": 2.605, "bond_order": 0.72, "charge": 0.1}, {"atoms": "In2–O1", "group": "OH", "length_ang": 2.11, "bond_order": 0.47, "charge": -0.93, "hydrogen_bonds_accepted": 2, "angle_from_the_leaving_atom": 106}, {"atoms": "In2–O3", "group": "OH", "length_ang": 2.069, "bond_order": 0.58, "charge": -1.0, "hydrogen_bonds_accepted": 0, "angle_from_the_leaving_atom": 133}, {"atoms": "In2–O4", "group": "OH₂", "length_ang": 2.454, "bond_order": 0.19, "charge": -0.76, "hydrogen_bonds_accepted": 0, "angle_from_the_leaving_atom": 85}, {"atoms": "In2–F6", "group": "F", "length_ang": 2.143, "bond_order": 0.35, "charge": -0.71, "hydrogen_bonds_accepted": 1, "angle_from_the_leaving_atom": 99}], "other_changing_bonds": [{"atoms": "As5–H17", "length_ang": 1.642, "bond_order": 0.71}, {"atoms": "F7–H17", "length_ang": 1.352, "bond_order": 0.23}]}, {"point": "intermediate 2", "what": "an intermediate with the bond whole, and a new group other than water on the metal", "molecules": "AsInH₉O₄F + F⁻ + 2 H₂O", "free_energy_at_25_C_kJ_per_mol": {"ωB97M-V": 28.6, "PBE0-D3(BJ)": 42.4, "r²SCAN-D4": 17.5, "LC-ωPBE-D3(BJ)": 24.4, "ωB97M-V in C-PCM": 27.1}, "energy_without_thermal_terms_by_ωB97M-V_kJ_per_mol": -52.6, "centre": "In2", "centre's_charge": 1.46, "centre's_neighbours": [{"atoms": "In2–As5", "group": "AsH₃, which leaves", "length_ang": 2.794, "bond_order": 0.45, "charge": 0.28}, {"atoms": "In2–O1", "group": "OH", "length_ang": 2.105, "bond_order": 0.53, "charge": -1.02, "hydrogen_bonds_accepted": 0, "angle_from_the_leaving_atom": 90}, {"atoms": "In2–O3", "group": "OH", "length_ang": 2.132, "bond_order": 0.46, "charge": -0.97, "hydrogen_bonds_accepted": 1, "angle_from_the_leaving_atom": 94}, {"atoms": "In2–O4", "group": "OH₂", "length_ang": 2.297, "bond_order": 0.27, "charge": -0.77, "hydrogen_bonds_accepted": 0, "angle_from_the_leaving_atom": 84}, {"atoms": "In2–F6", "group": "F", "length_ang": 2.121, "bond_order": 0.36, "charge": -0.7, "hydrogen_bonds_accepted": 1, "angle_from_the_leaving_atom": 169}, {"atoms": "In2–O8", "group": "OH₂", "length_ang": 2.329, "bond_order": 0.25, "charge": -0.76, "hydrogen_bonds_accepted": 0, "angle_from_the_leaving_atom": 87}]}, {"point": "saddle 3", "what": "Between the two ends of its descents, In2–F7 forms.", "unstable_mode_per_cm": "76i", "that_mode_mostly_changes": ["In2–F7"], "free_energy_at_25_C_kJ_per_mol": {"ωB97M-V": 53.7, "PBE0-D3(BJ)": 62.9, "r²SCAN-D4": 43.1, "LC-ωPBE-D3(BJ)": 45.4, "ωB97M-V in C-PCM": 59.7}, "energy_without_thermal_terms_by_ωB97M-V_kJ_per_mol": -30.1, "centre": "In2", "centre's_charge": 1.44, "centre's_neighbours": [{"atoms": "In2–As5", "group": "AsH₃, which leaves", "length_ang": 2.682, "bond_order": 0.57, "charge": 0.32}, {"atoms": "In2–O3", "group": "OH", "length_ang": 2.09, "bond_order": 0.51, "charge": -0.96, "hydrogen_bonds_accepted": 1, "angle_from_the_leaving_atom": 139}, {"atoms": "In2–O4", "group": "OH", "length_ang": 2.081, "bond_order": 0.56, "charge": -1.01, "hydrogen_bonds_accepted": 0, "angle_from_the_leaving_atom": 111}, {"atoms": "In2–F6", "group": "F", "length_ang": 2.134, "bond_order": 0.36, "charge": -0.71, "hydrogen_bonds_accepted": 1, "angle_from_the_leaving_atom": 89}, {"atoms": "In2–F7", "group": "F", "length_ang": 2.911, "bond_order": 0.08, "charge": -0.71, "hydrogen_bonds_accepted": 3, "angle_from_the_leaving_atom": 76}, {"atoms": "In2–O10", "group": "OH₂", "length_ang": 2.361, "bond_order": 0.24, "charge": -0.77, "hydrogen_bonds_accepted": 0, "angle_from_the_leaving_atom": 85}], "other_imaginary_modes_counted_as_real_per_cm": ["9i"]}, {"point": "intermediate 3", "what": "an intermediate with the bond whole, and a new group other than water on the metal", "molecules": "AsInH₅O₂F₂⁻ + 4 H₂O", "free_energy_at_25_C_kJ_per_mol": {"ωB97M-V": 22.7, "PBE0-D3(BJ)": 30.6, "r²SCAN-D4": 13.3, "LC-ωPBE-D3(BJ)": 15.5, "ωB97M-V in C-PCM": 25.7}, "energy_without_thermal_terms_by_ωB97M-V_kJ_per_mol": -59.4, "centre": "In2", "centre's_charge": 1.47, "centre's_neighbours": [{"atoms": "In2–As5", "group": "AsH₃, which leaves", "length_ang": 2.681, "bond_order": 0.59, "charge": 0.33}, {"atoms": "In2–O1", "group": "OH", "length_ang": 2.09, "bond_order": 0.52, "charge": -0.96, "hydrogen_bonds_accepted": 1, "angle_from_the_leaving_atom": 120}, {"atoms": "In2–O3", "group": "OH", "length_ang": 2.09, "bond_order": 0.52, "charge": -0.96, "hydrogen_bonds_accepted": 1, "angle_from_the_leaving_atom": 119}, {"atoms": "In2–F6", "group": "F", "length_ang": 2.15, "bond_order": 0.34, "charge": -0.7, "hydrogen_bonds_accepted": 1, "angle_from_the_leaving_atom": 90}, {"atoms": "In2–F7", "group": "F", "length_ang": 2.146, "bond_order": 0.34, "charge": -0.71, "hydrogen_bonds_accepted": 1, "angle_from_the_leaving_atom": 89}], "imaginary_modes_counted_as_real_per_cm": ["64i"]}, {"point": "saddle 4", "what": "Between the two ends of its descents, In2–As5 breaks.", "unstable_mode_per_cm": "22i", "that_mode_mostly_changes": ["In2–As5"], "free_energy_at_25_C_kJ_per_mol": {"ωB97M-V": 28.7, "PBE0-D3(BJ)": 44.3, "r²SCAN-D4": 20.6, "LC-ωPBE-D3(BJ)": 27.2, "ωB97M-V in C-PCM": 8.5}, "energy_without_thermal_terms_by_ωB97M-V_kJ_per_mol": -53.4, "centre": "In2", "centre's_charge": 1.53, "centre's_neighbours": [{"atoms": "In2–As5", "group": "AsH₃, which leaves", "length_ang": 3.259, "bond_order": 0.22, "charge": 0.18}, {"atoms": "In2–O1", "group": "OH", "length_ang": 2.094, "bond_order": 0.5, "charge": -0.95, "hydrogen_bonds_accepted": 1, "angle_from_the_leaving_atom": 80}, {"atoms": "In2–O3", "group": "OH", "length_ang": 2.092, "bond_order": 0.5, "charge": -0.95, "hydrogen_bonds_accepted": 1, "angle_from_the_leaving_atom": 79}, {"atoms": "In2–O4", "group": "OH₂", "length_ang": 2.336, "bond_order": 0.24, "charge": -0.75, "hydrogen_bonds_accepted": 0, "angle_from_the_leaving_atom": 106}, {"atoms": "In2–F6", "group": "F", "length_ang": 2.087, "bond_order": 0.41, "charge": -0.74, "hydrogen_bonds_accepted": 0, "angle_from_the_leaving_atom": 170}, {"atoms": "In2–F7", "group": "F", "length_ang": 2.101, "bond_order": 0.4, "charge": -0.74, "hydrogen_bonds_accepted": 0, "angle_from_the_leaving_atom": 78}]}, {"point": "the products' complex", "molecules": "InH₄O₃F₂⁻ + AsH₃ + 3 H₂O", "free_energy_at_25_C_kJ_per_mol": {"ωB97M-V": 21.5, "PBE0-D3(BJ)": 37.4, "r²SCAN-D4": 15.2, "LC-ωPBE-D3(BJ)": 22.6, "ωB97M-V in C-PCM": 1.2}, "energy_without_thermal_terms_by_ωB97M-V_kJ_per_mol": -54.9, "centre": "In2", "centre's_charge": 1.6, "centre's_neighbours": [{"atoms": "In2–As5", "group": "AsH₃, which leaves", "length_ang": 4.057, "bond_order": 0.04, "charge": 0.12}, {"atoms": "In2–O1", "group": "OH", "length_ang": 2.094, "bond_order": 0.48, "charge": -0.9, "hydrogen_bonds_accepted": 2}, {"atoms": "In2–O3", "group": "OH", "length_ang": 2.061, "bond_order": 0.58, "charge": -1.0, "hydrogen_bonds_accepted": 0}, {"atoms": "In2–F6", "group": "F", "length_ang": 2.088, "bond_order": 0.42, "charge": -0.74, "hydrogen_bonds_accepted": 0}, {"atoms": "In2–F7", "group": "F", "length_ang": 2.086, "bond_order": 0.4, "charge": -0.69, "hydrogen_bonds_accepted": 1}, {"atoms": "In2–O10", "group": "OH₂", "length_ang": 2.338, "bond_order": 0.25, "charge": -0.76, "hydrogen_bonds_accepted": 0}]}], "barrier": {"at_25_C_kJ_per_mol": {"ωB97M-V": 98.1, "PBE0-D3(BJ)": 97.9, "r²SCAN-D4": 90.0, "LC-ωPBE-D3(BJ)": 79.2, "ωB97M-V in C-PCM": 115.9}, "range_over_the_methods_kJ_per_mol": 36.7, "that_range_as_percent_of_ωB97M-V's_barrier": 37, "by_ωB97M-V_it_runs": "from intermediate 4, a side well that is reached more easily than that top, to saddle 2", "its_parts_by_ωB97M-V_kJ_per_mol": {"energy_in_a_vacuum": 148.3, "the_continuum": -41.4, "zero_point_energy": -13.3, "thermal_enthalpy": -2.5, "minus_T_times_entropy": 6.9}, "the_same_rise_by_the_structures'_B3LYP-D4_kJ_per_mol": 100.7}, "rates": [{"celsius": 25, "barrier_by_ωB97M-V_kJ_per_mol": 98.1, "log10_of_the_rate_per_second_with_1_mol_per_L_of_etchant": {"ωB97M-V": -4.4, "PBE0-D3(BJ)": -4.4, "r²SCAN-D4": -3.0, "LC-ωPBE-D3(BJ)": -1.1, "ωB97M-V in C-PCM": -7.5}}, {"celsius": 80, "barrier_by_ωB97M-V_kJ_per_mol": 98.9, "log10_of_the_rate_per_second_with_1_mol_per_L_of_etchant": {"ωB97M-V": -1.8, "PBE0-D3(BJ)": -1.7, "r²SCAN-D4": -0.6, "LC-ωPBE-D3(BJ)": 1.0, "ωB97M-V in C-PCM": -4.4}}], "other_minima": [{"point": "intermediate 4", "what": "an intermediate with the bond whole, and a new group other than water on the metal", "molecules": "AsInH₃OF₂⁻ + 5 H₂O", "free_energy_at_25_C_kJ_per_mol": {"ωB97M-V": -27.5, "PBE0-D3(BJ)": -30.3, "r²SCAN-D4": -38.2, "LC-ωPBE-D3(BJ)": -20.0, "ωB97M-V in C-PCM": -46.3}, "energy_without_thermal_terms_by_ωB97M-V_kJ_per_mol": -119.2, "centre": "In2", "centre's_charge": 1.34, "centre's_neighbours": [{"atoms": "In2–As5", "group": "AsH₂, which leaves", "length_ang": 2.588, "bond_order": 0.98, "charge": -0.13}, {"atoms": "In2–O1", "group": "OH", "length_ang": 2.099, "bond_order": 0.48, "charge": -0.91, "hydrogen_bonds_accepted": 2, "angle_from_the_leaving_atom": 129}, {"atoms": "In2–F6", "group": "F", "length_ang": 2.094, "bond_order": 0.39, "charge": -0.69, "hydrogen_bonds_accepted": 1, "angle_from_the_leaving_atom": 116}, {"atoms": "In2–F7", "group": "F", "length_ang": 2.099, "bond_order": 0.39, "charge": -0.69, "hydrogen_bonds_accepted": 1, "angle_from_the_leaving_atom": 116}]}], "net_reaction": {"about": "That bond's reaction with the neutral reagent, between separate molecules in the continuum with no explicit water, each at 1 mol/L but for water, which is pure. Against eight measured equilibria, ωB97M-V's net reactions are 28 kJ/mol (109%) too favourable for the four in which HF replaces a borate's OH, and 6 (47%) off on average for the rest. Against the NBS tables (Wagman et al., J. Phys. Chem. Ref. Data 11, Suppl. 2, 1982), ωB97M-V in SMD hydrates a lone HF 14 kJ/mol (43%) too weakly, and a water 4 kJ/mol (16%) too strongly, which by itself makes the side with HF too high.", "smiles": "F + [OH][In]([OH])(<-[OH2])[AsH2] >> [AsH3] + [OH][In]([OH])(<-[OH2])[F]", "free_energy_at_25_C_kJ_per_mol": {"ωB97M-V": -2.2, "PBE0-D3(BJ)": 9.6, "r²SCAN-D4": -1.9, "LC-ωPBE-D3(BJ)": -8.7, "CCSD(T)": 0.4, "ωB97M-V in C-PCM": 1.5}, "energy_without_thermal_terms_by_ωB97M-V_kJ_per_mol": 9.4}, "other_saddles_or_held_points": {"about": "These are the structures' own B3LYP-D4 energies, with no thermal terms, above the reactants' complex. None is on the paths above.", "list": [{"between": ["intermediate 4", "intermediate 1"], "is_a_saddle": true, "energy_kJ_per_mol": 21.4, "changing_bonds_ang": ["In–F 2.82"]}, {"between": ["intermediate 2", "an intermediate with the bond whole, and no new group other than water on the metal"], "is_a_saddle": true, "energy_kJ_per_mol": 94.2, "changing_bonds_ang": ["In–F 2.82"]}, {"between": ["the reactants' complex", "an intermediate with the bond whole, and no new group other than water on the metal"], "is_a_saddle": true, "energy_kJ_per_mol": 117.8, "changing_bonds_ang": ["As–H 1.62", "F–H 1.38"]}]}, "starts_in_the_search": 9177, "doubts": ["Some of these results are doubtful; see the notes after them."], "series": ["In(OH)₂(H₂O) bound to an element of group V, in which what changes is the group that leaves", "M(OH)₂(H₂O)–AsH₂, in which what changes is the element M", "In(OH)₂(H₂O)–AsH₂ with each etchant"], "structures_ang": {"the separate cluster": ["O -0.539 2.284 -0.703", "In -0.107 0.570 0.389", "O -0.529 -0.839 -1.438", "O -1.982 0.349 1.265", "As 2.180 -0.184 1.342", "H 0.273 2.638 -1.095", "H -0.407 -1.780 -1.226", "H -1.444 -0.767 -1.762", "H -1.946 -0.334 1.951", "H 2.767 -0.292 -0.064", "H 1.734 -1.646 1.341"], "the reactants' complex": ["O -0.694 2.880 0.319", "In -1.381 1.045 -0.367", "O -0.693 -0.084 1.427", "O 0.440 0.568 -1.506", "As -3.523 0.183 -1.518", "F 0.187 -2.328 0.768", "F 2.528 0.891 -0.179", "O 2.770 -1.599 0.741", "O 1.249 1.787 1.933", "O 0.087 -2.084 -1.798", "H -1.430 3.427 0.633", "H -0.332 -1.009 1.180", "H 1.832 -1.904 0.772", "H 1.305 0.709 -0.971", "H -4.209 -0.021 -0.168", "H -2.954 -1.235 -1.520", "H 0.069 0.444 1.782", "H 0.387 -0.407 -1.709", "H 2.712 -0.674 0.397", "H 0.585 2.360 1.478", "H 1.819 1.473 1.181", "H 0.087 -2.247 -0.809", "H -0.841 -2.172 -2.066"], "saddle 1": ["O -1.152 2.547 0.440", "In -1.398 0.558 -0.199", "O -0.970 0.019 1.944", "O 0.558 0.574 -1.244", "As -3.415 -0.548 -1.367", "F -0.454 -1.899 0.341", "F 2.444 0.869 0.366", "O 2.123 -1.663 1.148", "O 0.883 1.955 2.175", "O 0.540 -2.032 -2.045", "H -1.022 3.131 -0.322", "H -0.618 -0.877 1.723", "H 1.192 -1.807 0.863", "H 1.346 0.708 -0.601", "H -2.498 -1.160 -2.423", "H -3.667 0.700 -2.212", "H -0.203 0.600 2.212", "H 0.691 -0.313 -1.667", "H 2.302 -0.728 0.883", "H 1.550 1.576 1.540", "H 0.220 2.380 1.574", "H 0.149 -2.117 -1.130", "H 1.401 -2.474 -1.997"], "intermediate 1": ["O -0.950 -0.489 1.639", "In -1.427 0.853 0.107", "O 0.563 -2.527 0.756", "O 0.573 2.057 0.900", "As -2.800 3.027 -0.218", "F 2.307 0.945 -0.635", "F -2.621 -0.705 -0.789", "O 0.013 0.355 -1.549", "O 3.054 -1.308 0.402", "O -0.686 -2.292 -1.695", "H -0.471 -0.021 2.339", "H 1.460 -2.140 0.627", "H 0.965 0.535 -1.266", "H 1.341 1.704 0.359", "H -4.073 2.384 0.329", "H -2.393 3.555 1.157", "H 0.019 -1.774 1.121", "H 0.502 2.997 0.669", "H -0.064 -0.614 -1.741", "H 2.808 -0.436 -0.018", "H 3.609 -1.757 -0.252", "H -1.518 -1.852 -1.392", "H -0.213 -2.498 -0.850"], "saddle 2": ["O 0.847 -1.478 -0.475", "In 1.429 0.512 -0.082", "O 3.431 0.884 0.285", "O 1.476 -0.243 2.253", "As -0.757 1.763 0.584", "F 1.544 1.084 -2.144", "F -2.719 -0.440 0.954", "O -1.695 -1.295 -1.447", "O -0.964 0.863 -3.085", "O -0.594 -1.944 1.789", "H 1.535 -1.991 -0.925", "H 3.825 1.265 -0.514", "H 0.668 -0.818 2.301", "H 1.319 0.488 2.870", "H -0.517 2.600 1.809", "H -1.132 2.813 -0.422", "H -1.955 0.669 0.830", "H -0.756 -1.431 -1.156", "H -2.152 -1.008 -0.625", "H -0.034 0.977 -2.779", "H -1.304 0.130 -2.523", "H -0.089 -1.966 0.938", "H -1.407 -1.434 1.564"], "intermediate 2": ["O -2.622 0.823 1.219", "In -0.919 0.139 0.188", "O -1.664 -1.383 -1.106", "O 1.071 -0.247 -0.892", "As -1.234 2.180 -1.693", "F -0.335 -1.236 1.694", "F 2.760 0.772 0.732", "O 0.454 1.607 1.364", "O 2.268 -1.356 2.283", "O 0.491 -2.884 -1.408", "H -2.655 0.388 2.084", "H 1.420 1.376 1.164", "H 1.144 -1.220 -1.033", "H 1.837 0.061 -0.321", "H -0.583 3.515 -1.431", "H -0.722 1.932 -3.089", "H -2.627 2.651 -2.023", "H -2.465 -1.769 -0.721", "H 0.325 2.519 1.060", "H 1.298 -1.373 2.106", "H 2.567 -0.581 1.750", "H -0.403 -2.441 -1.281", "H 0.594 -3.473 -0.645"], "saddle 3": ["O -1.633 -0.122 -3.147", "In -0.086 1.153 -0.082", "O 1.584 0.563 -1.192", "O 0.317 2.951 0.886", "As -2.466 0.177 0.675", "F -1.039 2.110 -1.735", "F -0.235 -1.457 -1.362", "O 3.333 0.060 0.733", "O -0.039 -2.503 0.943", "O 0.777 -0.065 1.747", "H -1.500 0.768 -2.750", "H -1.135 -0.704 -2.515", "H 3.829 0.870 0.920", "H 0.636 2.764 1.781", "H -3.216 -0.637 -0.337", "H -2.474 -0.726 1.872", "H -0.120 -2.155 -0.002", "H 0.515 -1.010 1.569", "H 1.266 -0.306 -1.508", "H 0.663 -3.169 0.915", "H 2.761 0.275 -0.068", "H -3.492 1.205 1.059", "H 1.755 -0.042 1.599"], "intermediate 3": ["O -0.648 1.398 1.051", "In -0.885 -0.511 0.237", "O 0.371 -1.194 -1.288", "O 2.861 -0.272 1.702", "As -2.838 -2.111 1.140", "F 0.474 -1.339 1.683", "F -2.263 0.291 -1.198", "O 1.029 2.573 -0.720", "O -0.960 2.116 -2.662", "O 2.613 0.290 -1.037", "H -0.200 1.322 1.907", "H -0.055 -1.021 -2.141", "H 3.496 -0.972 1.914", "H 1.969 -0.711 1.736", "H -2.500 -3.027 2.280", "H -4.068 -1.420 1.652", "H 2.827 0.115 -0.093", "H 0.427 2.201 -0.020", "H 1.667 1.839 -0.879", "H -0.219 2.330 -2.050", "H -3.423 -3.066 0.140", "H -1.482 1.445 -2.161", "H 1.807 -0.276 -1.194"], "saddle 4": ["O 0.834 -0.782 2.108", "In 1.189 -1.409 0.143", "O 0.959 -1.158 -1.921", "O 2.287 0.644 -0.051", "As -1.994 -0.732 -0.029", "F 3.124 -2.179 0.294", "F 0.336 -3.323 0.296", "O -0.539 1.502 2.175", "O -0.401 1.056 -2.517", "O 0.351 2.446 -0.260", "H 0.327 -1.468 2.567", "H 0.453 -1.911 -2.265", "H 2.801 0.831 0.750", "H 1.622 1.392 -0.123", "H -2.824 -1.360 -1.140", "H -2.913 -1.203 1.090", "H -0.069 1.986 -1.027", "H 0.083 0.201 -2.308", "H -0.055 0.622 2.168", "H -1.337 0.807 -2.556", "H -2.643 0.637 -0.151", "H -1.478 1.268 2.206", "H -0.115 2.135 0.553"], "the products' complex": ["O 0.055 -0.771 1.014", "In -0.971 -0.675 -0.809", "O -2.267 0.679 -1.666", "O 2.437 -1.489 -1.958", "As -2.188 2.453 1.471", "F -2.510 -1.951 -0.208", "F -0.192 -2.077 -2.142", "O 1.255 1.625 1.076", "O 2.490 -1.861 0.789", "O 0.817 0.677 -1.475", "H -0.512 -1.122 1.717", "H -1.758 1.436 -1.991", "H 2.568 -1.683 -0.999", "H 1.548 -1.869 -2.145", "H -2.604 0.999 1.648", "H -3.488 2.839 0.776", "H 1.099 1.162 -0.660", "H 0.538 2.270 1.203", "H 0.809 0.748 1.231", "H 2.446 -2.795 1.042", "H -2.698 2.862 2.850", "H 1.564 -1.510 0.921", "H 1.559 0.055 -1.686"], "intermediate 4": ["O -1.584 0.380 -0.050", "In -0.590 1.646 1.297", "O 1.357 -1.873 1.670", "O 0.890 -1.618 -2.318", "As -1.371 3.904 2.291", "F 1.232 1.681 0.266", "F 0.046 0.215 2.696", "O -0.698 0.730 -2.619", "O 2.624 -0.485 -0.411", "O -0.708 -2.172 -0.207", "H -2.544 0.489 0.036", "H 1.907 -1.439 0.976", "H -0.121 -0.056 -2.696", "H 0.281 -1.945 -1.600", "H -2.273 4.160 1.084", "H -2.493 3.214 3.064", "H 0.900 -1.117 2.111", "H 1.051 -2.375 -2.901", "H -1.056 0.656 -1.699", "H 2.128 0.342 -0.198", "H 2.127 -0.886 -1.157", "H -0.015 -2.194 0.493", "H -1.089 -1.256 -0.128"]}, "notes_on_the_results": {"doubts": ["For saddle 4: the surface is so flat that the vibrations don't confirm it as a saddle."]}, "run_times": ["search by a learned potential (OrbMol-v2) plus a model of solvation, 6 runs (11 to 23 atoms): 110 to 1,805 s each on 16 vCPUs (AMD EPYC, Intel Xeon).", "convergence of saddles, with the descents to their ends, by B3LYP-D4 in C-PCM water, in PySCF, 9 runs (23 atoms): 343 to 760 s each on 8 vCPUs (AMD EPYC, Intel Xeon).", "relaxation of the lowest candidates by B3LYP-D4 in C-PCM water, in PySCF, 9 runs (23 atoms): 247 to 547 s each on 8 vCPUs (AMD EPYC, Intel Xeon).", "vibrations by B3LYP-D4 in C-PCM water, in PySCF, 12 runs (23 atoms): 525 to 779 s each on 16 vCPUs (AMD EPYC, Intel Xeon).", "def2-TZVPD single points in PySCF, in four functionals in SMD water, and in ωB97M-V also in C-PCM and a vacuum, 22 runs (2 to 23 atoms): 11 to 1,117 s each on 4 vCPUs (AMD EPYC, Intel Xeon).", "relaxation of the lowest candidates by B3LYP-D4 in C-PCM water, in PySCF, 9 runs (2 to 12 atoms): 12 to 184 s each on 4 vCPUs (AMD EPYC, Intel Xeon).", "vibrations by B3LYP-D4 in C-PCM water, in PySCF, 7 runs (2 to 12 atoms): 7 to 252 s each on 4 vCPUs (AMD EPYC, Intel Xeon).", "search by a learned potential (OrbMol-v2) plus a model of solvation, 3 runs (2 to 9 atoms): 11 to 129 s each on 4 vCPUs (AMD EPYC)."]}